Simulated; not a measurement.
{"formula": "C4H5EuN2O7S", "space_group": "P2_1/c", "property": "electric field gradients and quadrupole couplings", "method": {"name": "r²SCAN+rVV10", "program": "dft", "known_error": "In our tests on 74 crystals, none a known magnet or with a U, 83 quadrupole couplings lay typically 10% from the measured ones, but small ones can be far off, and in four salts with nearly degenerate d orbitals Fe's Mössbauer splittings were mostly 1.6 to 3 times too large."}, "notes": ["The gradients are for atoms at rest. Vzz is the tensor's principal value of largest size. A coupling is the size of eQVzz/h, for the isotope's tabulated quadrupole moment Q (Stone, IAEA, INDC(NDS)-0833, 2021). A site's number counts its element's sites in the structure's order.", "Spin–orbit coupling is left out, which can move the gradients at and beside Eu. In our tests it moved some heavy elements' by next to nothing, and Bi's in Bi₂Se₃ by over half.", "The gradients are those of the magnetic state, whose order, uneven filling of the orbitals or slight distortion can give a site a gradient or an asymmetry that the structure's symmetry forbids. Where it makes a site's atoms differ, the largest is given. An NQR line leaves out the hyperfine field of that order, which would split it.", "Our tests had no ²H, and no ¹⁴N in a molecule. Where water or a CH₃, NH₃ or NH₄ group turns, a measured coupling is an average, and can be far smaller.", "The remaining notes are on the crystal's structure and ground state.", "r²SCAN can make the volume of a compound of divalent Eu 5% too small. It also binds trivalent Eu too weakly, by about 0.6 eV for each Eu atom beyond its usual error, in our test against measurement."], "caution": "Some of these results are doubtful; see the notes after them.", "values": {"sites": {"Eu": {"Vzz_1e21_V_per_m2": null}, "C1": {"Vzz_1e21_V_per_m2": 3.62, "asymmetry": 0.36}, "C2": {"Vzz_1e21_V_per_m2": -1.44, "asymmetry": 0.21}, "C3": {"Vzz_1e21_V_per_m2": -2.72, "asymmetry": 0.09}, "C4": {"Vzz_1e21_V_per_m2": -2.38, "asymmetry": 0.18}, "O1": {"Vzz_1e21_V_per_m2": -13.8, "asymmetry": 0.75, "isotope": "17O", "quadrupole_coupling_size_MHz": 8.52, "highest_NQR_line_MHz": 2.35}, "O2": {"Vzz_1e21_V_per_m2": 13.3, "asymmetry": 0.21, "isotope": "17O", "quadrupole_coupling_size_MHz": 8.2, "highest_NQR_line_MHz": 2.44}, "O3": {"Vzz_1e21_V_per_m2": 13.3, "asymmetry": 0.09, "isotope": "17O", "quadrupole_coupling_size_MHz": 8.23, "highest_NQR_line_MHz": 2.46}, "O4": {"Vzz_1e21_V_per_m2": -11.2, "asymmetry": 0.84, "isotope": "17O", "quadrupole_coupling_size_MHz": 6.92, "highest_NQR_line_MHz": 1.88}, "O5": {"Vzz_1e21_V_per_m2": 12.9, "asymmetry": 0.17, "isotope": "17O", "quadrupole_coupling_size_MHz": 7.99, "highest_NQR_line_MHz": 2.38}, "O6": {"Vzz_1e21_V_per_m2": 12.9, "asymmetry": 0.17, "isotope": "17O", "quadrupole_coupling_size_MHz": 7.95, "highest_NQR_line_MHz": 2.37}, "O7": {"Vzz_1e21_V_per_m2": -12.5, "asymmetry": 0.67, "isotope": "17O", "quadrupole_coupling_size_MHz": 7.74, "highest_NQR_line_MHz": 2.16}, "N1": {"Vzz_1e21_V_per_m2": -6.51, "asymmetry": 0.17, "Vzz_axis": "at 51° to its shortest bond (to C)", "isotope": "14N", "quadrupole_coupling_size_MHz": 3.22, "highest_NQR_line_MHz": 2.55}, "N2": {"Vzz_1e21_V_per_m2": -3.79, "asymmetry": 0.36, "Vzz_axis": "at 89° to the line to its nearest atom, an H", "isotope": "14N", "quadrupole_coupling_size_MHz": 1.87, "highest_NQR_line_MHz": 1.57}, "H1": {"Vzz_1e21_V_per_m2": 3.46, "asymmetry": 0.14, "isotope": "2H", "quadrupole_coupling_size_MHz": 0.239, "highest_NQR_line_MHz": 0.188}, "H2": {"Vzz_1e21_V_per_m2": 3.64, "asymmetry": 0.13, "isotope": "2H", "quadrupole_coupling_size_MHz": 0.251, "highest_NQR_line_MHz": 0.197}, "H3": {"Vzz_1e21_V_per_m2": 3.46, "asymmetry": 0.09, "isotope": "2H", "quadrupole_coupling_size_MHz": 0.239, "highest_NQR_line_MHz": 0.185}, "H4": {"Vzz_1e21_V_per_m2": 2.94, "asymmetry": 0.08, "isotope": "2H", "quadrupole_coupling_size_MHz": 0.203, "highest_NQR_line_MHz": 0.157}, "H5": {"Vzz_1e21_V_per_m2": 3.03, "asymmetry": 0.06, "isotope": "2H", "quadrupole_coupling_size_MHz": 0.21, "highest_NQR_line_MHz": 0.16}, "S": {"Vzz_1e21_V_per_m2": 2.02, "asymmetry": 0.9, "isotope": "33S", "quadrupole_coupling_size_MHz": 3.38, "highest_NQR_line_MHz": 1.91}}}, "structure": {"cell": {"a": 11.147, "b": 6.498, "c": 12.144, "beta": 107.96}, "sites": [["Eu", "4e", 0.1623, 0.1359, 0.1064], ["C", "4e", 0.2798, 0.2223, 0.8924], ["C", "4e", 0.3937, 0.2318, 0.9932], ["C", "4e", 0.4813, 0.7382, -0.0032], ["C", "4e", 0.4954, 0.2232, 0.1754], ["O", "4e", 0.0434, 0.0154, 0.2282], ["O", "4e", 0.0531, 0.6799, 0.5077], ["O", "4e", 0.1304, 0.0062, 0.6003], ["O", "4e", 0.1808, 0.1571, 0.912], ["O", "4e", 0.2005, 0.6174, 0.9419], ["O", "4e", 0.2632, 0.7029, 0.6274], ["O", "4e", 0.2869, 0.222, 0.2955], ["N", "4e", 0.3811, 0.2083, 0.1015], ["N", "4e", 0.4192, 0.7456, 0.8813], ["H", "4e", 0.0347, 0.0622, 0.8059], ["H", "4e", 0.0823, 0.5305, 0.8077], ["H", "4e", 0.325, 0.7257, 0.8455], ["H", "4e", 0.4308, 0.7166, 0.0585], ["H", "4e", 0.4799, 0.7137, 0.2321], ["S", "4e", 0.1632, 0.6748, 0.0427]], "relaxed_in": "r²SCAN+rVV10", "starting_structure": "a measured one from the Crystallography Open Database"}, "ground_state": {"method": "r²SCAN+rVV10", "program": "dft", "energy_above_hull_meV_per_atom": 100, "magnetic_order": "ferromagnetic", "kind_of_order_is_decided_in_this_method": false}, "notes_on_the_results": {"notes": ["In 10²¹ V/m², Vzz comes out as +7.1 (asymmetry 0.58) at Eu. That isn't given as a value, since the f shell isn't half full, and this calculation can't be relied on for which of its orbitals are filled.", "By Löwdin's projections, N1's p orbital along the axis of Vzz holds 1.50 electrons, and the two across it 1.20 each on average; N2's p orbital along the axis of Vzz holds 1.46 electrons, and the two across it 1.25 each on average. These counts move charge from anions to cations, so they compare only between sites with like neighbours, and to about 0.03 electron. In our tests such counts followed large changes of a gradient, but not always those of about 10%.", "At C1, C2, C3, C4, O1, O2, O3, O4, O5, O6, O7, H1, H2, H3, H4, H5 and S, a coarser mesh of k-points may change the gradient by up to a quarter, or by 0.04 × 10²¹ V/m² where it is small.", "Where the asymmetry is near 1, Vzz's sign and axis say little.", "The remaining notes are on the crystal's structure and ground state.", "Its Eu has a moment of about 6 μB, which marks it as trivalent, or nearly so. The real trivalent ion has no moment in its ground state, since its orbital moment, which is left out here, cancels its spin. r²SCAN+rVV10 also puts its one empty majority-spin 4f level at or just above the Fermi level, which closes any real gap or makes it far too narrow.", "The magnetic order is undecided, since the lowest states are too close to rank with confidence.", "The ground state's Fermi level lies about 0.2 eV below a gap of about 3.7 eV, with 4 holes between them for every 80 atoms. A functional without exact exchange, or a high symmetry, can spread out a carrier that the real crystal traps. r²SCAN puts europium's filled 4f states too high, which often closes a gap, and then makes its magnetic order unreliable. In that functional the crystal's electrons nearly fill whole bands, so the real one may well be a semiconductor.", "r²SCAN+rVV10 can choose the wrong magnetic order in a metal."]}, "run_times": {"this_property": ["r²SCAN+rVV10 single point with electric field gradients, 2 runs (80 atoms, spin-polarised): 5.3 min (72 k-points) and 9.2 min (140 k-points) on 16 vCPUs (AMD EPYC).", "r²SCAN+rVV10 single point (80 atoms, 120 k-points, spin-polarised): 10 min on 16 vCPUs (AMD EPYC).", "Together these used 6.6 vCPU-hours."]}}